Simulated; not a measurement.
{"series": "HCl* → Cl* + H* on C54-TiSi₂(111)", "what_changes": "the layer that covers the face", "about": "These values are gathered from the members' own records, and the series may have further members that aren't given here. A pair of members is compared in the methods that have both. The methods disagree on it if two put it in opposite orders, each by more than any stated margin, and it's otherwise too close to tell if one is within that margin. Signs are counted likewise. A percentage is null where the mean size is within the margin. Agreement between methods doesn't show that they're right.", "quantities": [{"quantity": "the top above the free molecule, in eV", "methods_and_checks": ["Plane-wave PAW DFT. rev-vdW-DF2 made the structures and vibrations, from starts that learned potentials proposed, and r²SCAN+rVV10, optB88-vdW and RPBE are single points on those structures. optB88-vdW is close kin to rev-vdW-DF2, so their agreement shows little. RPBE has no dispersion, so it binds large fragments too weakly, to the slab and to each other. A star marks what is adsorbed. Energies are electronic, with no zero-point energy unless they say so. PET-MAD ran with D3 dispersion. A covered cell keeps its whole layer, and no barrier to getting through that is counted. Against 15 barriers of small molecules on Ru, Rh, Ir and NiAl, derived from measurements (three are those of functionals that match molecular beams, one of them RPBE), the mean absolute error was 0.41 eV (46% of the mean size) in rev-vdW-DF2, 0.50 (55%) in r²SCAN+rVV10, 0.35 (39%) in optB88-vdW and 0.16 (18%) in RPBE. On average rev-vdW-DF2 put the 7 from the gas 0.56 eV (77%) too low, the 5 splittings on the surface 0.29 eV (31%) too low and the 3 recombinations 0.28 eV (22%) too high. In rev-vdW-DF2, 29 differences between them of over 0.2 eV (0.87 on average) were 58% off, and 86% had the right sign. So rev-vdW-DF2 missed our pass mark (0.2 eV and 25%, with differences under 50% off and 85% right in sign). RPBE met it. Trends between faces are barely tested. No measured case had a halogen, a precursor or a large ligand, or was on Mo or a silicide. That check is of clean faces. Among spectators only two values were checked, water's binding among O on Ru and CO's barrier to burning among O on Rh (with 0.44 of a layer, against the measured 0.5), and the mean absolute error was 0.18 eV (20% of the mean size) in rev-vdW-DF2, 0.33 (37%) in r²SCAN+rVV10, 0.18 (21%) in optB88-vdW and 0.27 (30%) in RPBE. These are too few for a pass."], "members": [{"member": "none", "rev-vdW-DF2": -0.14, "r²SCAN+rVV10": -0.15, "optB88-vdW": -0.14, "RPBE": 0.24}, {"member": "Cl*, 10 in the cell, or 7.3 a nm²", "note": "Its own record lists doubts. ", "rev-vdW-DF2": 0.02, "r²SCAN+rVV10": -0.09, "optB88-vdW": 0.01, "RPBE": 0.38}, {"member": "Si*, 12 in the cell, or 8.8 a nm²", "rev-vdW-DF2": 0.1, "r²SCAN+rVV10": 0.15, "optB88-vdW": 0.08, "RPBE": 0.54}, {"member": "Cl*, 14 in the cell, or 10.3 a nm²", "note": "The saddle's mode hardly changes the reacting Cl–H distance, so it's mainly another motion, such as a turn, a slide or an approach to the slab. Its own record lists doubts. ", "r²SCAN+rVV10": 0.46, "optB88-vdW": 0.46, "RPBE": 1.23}]}]}